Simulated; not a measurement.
{"formula": "Zr5Sb3N", "space_group": "P6_3/mcm", "property": "electric field gradients and quadrupole couplings", "method": {"name": "r²SCAN", "program": "dft", "known_error": "In our tests on 74 crystals, 83 quadrupole couplings of various elements lay typically 10% from the measured ones, and within 25% four times in five, though small ones can be far off."}, "notes": ["The gradients are for atoms at rest. Vzz is the tensor's principal value of largest size. A coupling is the size of eQVzz/h, for the isotope's tabulated quadrupole moment Q (Stone, IAEA, INDC(NDS)-0833, 2021). A site's number counts its element's sites in the structure's order.", "Spin–orbit coupling is left out, which can move the gradients at and beside Sb. In our tests it moved some heavy elements' by next to nothing, and Bi's in Bi₂Se₃ by over half."], "caution": "Some of these results are doubtful; see the notes after them.", "structure": {"cell": {"a": 8.368, "c": 5.848}, "sites": [["Zr", "4d", "1/3", "2/3", 0], ["Zr", "6g", 0.2192, 0, 0.25], ["Sb", "6g", 0.5966, 0, 0.25], ["N", "2b", 0, 0, 0]], "relaxed_in": "r²SCAN", "starting_structure": "a calculated one from the Alexandria database"}, "values": {"sites": {"Zr1": {"Vzz_1e21_V_per_m2": -2.76, "asymmetry": 0.0, "isotope": "91Zr", "quadrupole_coupling_size_MHz": 11.8, "highest_NQR_line_MHz": 3.53}, "Zr2": {"Vzz_1e21_V_per_m2": 3.18, "asymmetry": 0.17, "isotope": "91Zr", "quadrupole_coupling_size_MHz": 13.5, "highest_NQR_line_MHz": 4.03}, "Sb": {"Vzz_1e21_V_per_m2": -15.6, "asymmetry": 0.9, "Vzz_axis": "at right angles to c", "isotope": "121Sb", "quadrupole_coupling_size_MHz": 205, "highest_NQR_line_MHz": 55.1}, "N": {"Vzz_1e21_V_per_m2": -0.63, "asymmetry": 0.0, "isotope": "14N", "quadrupole_coupling_size_MHz": 0.31, "highest_NQR_line_MHz": 0.233}}}, "ground_state": {"method": "r²SCAN", "program": "dft", "energy_above_hull_meV_per_atom": 30, "magnetic_order": "none"}, "notes_on_the_results": {"notes": ["By Löwdin's projections, Sb's p orbital along the axis of Vzz holds 1.28 electrons, and the two across it 1.19 each on average. These counts move charge from anions to cations, so they compare only between sites with like neighbours, and to about 0.03 electron. In our tests an imbalance of under 0.2 electron followed the gradient poorly.", "At Zr1, Zr2 and N, a coarser mesh of k-points may change the gradient by up to a quarter, or by 0.04 × 10²¹ V/m² where it is small.", "Where the asymmetry is near 1, Vzz's sign and axis say little."]}, "run_times": {"this_property": ["r²SCAN single point with electric field gradients, 2 runs (18 atoms): 11 s (324 k-points) and 14 s (704 k-points) on 16 vCPUs (AMD EPYC).", "r²SCAN single point (18 atoms, 324 k-points): 16 s on 16 vCPUs (AMD EPYC).", "Together these used 11 vCPU-minutes."]}}